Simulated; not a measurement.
{"formula": "Cu3PSe3S", "space_group": "Cm", "property": "point defect", "of": {"defect": "Se on S's site"}, "method": {"name": "r²SCAN supercell at one k-point, searched from several starting structures in PBEsol, corrected for its size, and set against HSE06's band edges", "program": "VASP 6.6.1, with our DFT code for the band edges and the permittivity, and pydefect 0.10.1 for the correction"}, "notes": ["Charges from +2 to −2 were calculated, in a supercell of 48 atoms whose images lie 10.1 Å apart. There, at one mean-value k-point, away from Γ, VASP relaxed 15 defect structures with PBEsol, and then, with r²SCAN, the best at each charge that the defect held. A relaxation stops, often at its first step in the second functional, once it is predicted to gain under 4 meV more in the first or 8 meV in the second, and that gain is counted. One that runs out of steps may have up to 50 meV left. The size correction (after Kumagai and Oba) uses a static permittivity of 12.4 to 13.0 by axis, from our DFT code's perturbation theory with r²SCAN. That functional gives this crystal a direct gap of only 0.52 eV, so the permittivity is a rough one, from a coarse k-mesh that avoids the points of high symmetry.", "An electron that might trap itself beside it wasn't sought. Only the nearest neighbours are listed, so longer bonds may be left out.", "The remaining notes are on the crystal's structure and ground state.", "r²SCAN puts Cu's and Ag's filled d levels too high, so such a compound's gap is typically 0.6 to 1.1 eV too narrow, and can close."], "structure": {"cell": {"a": 7.631, "b": 7.695, "c": 6.525, "beta": 125.21}, "sites": [["Cu", "2a", 0, 0, 0], ["Cu", "4b", 0.0215, 0.2646, 0.5257], ["P", "2a", 0.5215, 0, 0.0083], ["Se", "2a", 0.1551, 0, 0.7593], ["Se", "4b", 0.1388, 0.2603, 0.2568], ["S", "2a", 0.6315, 0, 0.7748]], "relaxed_in": "r²SCAN", "starting_structure": "a calculated one from the Open Quantum Materials Database"}, "values": {"host_band_gap_eV": 1.13, "stable_charges": [0], "transition_levels": [], "formation_energy_with_fermi_level_at_valence_band_top_eV": {"0": -0.04}, "formation_energy_with_fermi_level_in_mid_gap_eV": -0.04, "growth_for_these_energies": {"favours_the_defect": "most", "chemical_potentials_from_elements_at_0_K_eV": {"Se": 0.0, "S": -0.33}, "in_equilibrium_with": ["the phases into which the crystal would decompose, in its place", "solid Cu₃PS₄ from the Materials Project", "solid Cu₃PSe₄ from the Materials Project"]}}, "ground_state": {"method": "r²SCAN", "program": "our DFT code", "energy_above_hull_meV_per_atom": 11, "magnetic_order": "none"}, "notes_on_the_results": {"notes": ["Aligned by the mean electrostatic potential, HSE06's valence-band top lies 0.55 eV below r²SCAN's, and its conduction-band bottom 0.15 eV above r²SCAN's, whose gap is 0.43 eV with the supercell's settings. Unless it is said below, a deep level stays put while those edges move, so its depth changes by that edge's shift.", "The defect is neutral at every Fermi level, with no level in the gap.", "At a charge of 0, it has 1 P at 2.27 Å and 3 Cu at 2.36 to 2.40 Å, where S had 1 P at 2.12 Å and 3 Cu at 2.25 to 2.30 Å.", "These energies put the crystal 9 meV per atom above its competing phases of other formulas, which is within the functional's error, so it is taken as level with them, which narrows the chemical potentials' range or fixes them.", "When neutral it costs about nothing, so it mixes freely with the host.", "The remaining notes are on the crystal's structure and ground state.", "The crystal lies 11 meV per atom above another structure of this formula, one from our own calculations in space group Pmn2_1."], "on_the_method": {"known_error": "This sort of defect wasn't checked systematically, but donors' levels deeper than 0.1 eV were 0.4 eV from measured ones on average, and anion vacancies' 0.6 eV; formation energies were 0.5 eV off for Schottky and Frenkel pairs, nearly all in halides, and a like calculation of neutral oxygen vacancies was 0.8 eV off."}}, "run_times": {"this_property": ["Our DFT code, r²SCAN single point (8 atoms, 60 k-points): 7 s on 4 vCPUs (Intel Xeon 6975P-C).", "Our DFT code, HSE06 single point with band energies (8 atoms, 100 k-points, bands at 3 k-points): 86 s on 16 vCPUs (AMD EPYC).", "Our DFT code, r²SCAN single point with band energies (8 atoms, 128 k-points, bands at 4 k-points): 14 s on 4 vCPUs (AMD EPYC).", "Our DFT code, r²SCAN DFPT permittivity and Born charges with their ground state (8 atoms, 60 k-points): 2.8 min on 16 vCPUs (AMD EPYC).", "Our DFT code, r²SCAN DFPT Γ-point phonons with their ground state (8 atoms, 60 k-points): 11 min on 16 vCPUs (AMD EPYC).", "pydefect, finite-size charge corrections, 12 runs: 2 to 3 s each on 4 vCPUs (AMD EPYC), summing to 35 s.", "Its runs, timed or not, include those on the perfect crystal, and any on an element, but not those behind its hull of competing phases."]}}